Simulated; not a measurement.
{"formula": "Ni3Ge2S2", "space_group": "R-3m", "property": "band gap", "method": {"name": "HSE06, without phonons or spin–orbit coupling", "program": "dft", "known_error": "In our tests HSE06 closed several narrow gaps, of up to 0.3 eV, and an optical one of 0.75 eV. A zero can also be false where the real crystal has a lower symmetry."}, "notes": ["The calculation keeps the crystal's symmetry, so it could miss a gap that needs orbitals or charges to order, or atoms to pair."], "structure": {"cell": {"a": 5.328, "c": 12.39}, "sites": [["Ni", "9d", 0.5, 0, 0.5], ["Ge", "3a", 0, 0, 0], ["Ge", "3b", 0, 0, 0.5], ["S", "6c", 0, 0, 0.2869]], "relaxed_in": "r²SCAN", "starting_structure": "a calculated one from the Alexandria database"}, "values": {"band_gap_eV": 0.0}, "ground_state": {"method": "r²SCAN", "program": "dft", "energy_above_hull_meV_per_atom": 141, "band_gap_eV": 0.0, "magnetic_order": "none"}, "run_times": {"this_property": ["HSE06 single point with band energies (7 atoms, 175 k-points, bands at 10 k-points): 30 s on 16 vCPUs (AMD EPYC).", "HSE06 single point (7 atoms, 175 k-points): 13 s on 16 vCPUs (AMD EPYC).", "Together these used 11 vCPU-minutes."]}}